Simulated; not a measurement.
{"material": "P-62m TaN(11-20) on Fm-3m TiN(100)", "family": "joints between two conductors", "design": {"substrate": "TiN", "film": "TaN", "fit": 1}, "method": "One abrupt interface between two stoichiometric slabs in vacuum, at 0 K, with the film strained to the substrate. Indices are on the axes of each space group's standard setting. Each crystal was relaxed beforehand in r²SCAN+rVV10 in VASP. The learned potential PET-MAD ranked its faces and endings, and with D3 chose the arrangement, and but for magnetic metals and some other magnets set the film's thinning and inner displacements and each slab's far face, which DFT holds as they are. r²SCAN+rVV10 in our DFT code (PAW, 480 eV, dipole correction) relaxed up to 6 Å on each side of the interface, and the same atoms of each slab alone, for up to three pairs of endings. The values are those of the pair with the highest work of separation less the cost of its two cuts, which is the potential's less what the bare slabs gain in DFT. That pair's bare film is then compared, by its shape, with a table, made once beforehand, of the substrates that this library's calculations relaxed for the same cut of its face. Here the most like of them lies clearly above the lowest in a cell that tiles this one, of those with no more paired anions. So the film is also started from that lowest slab, strained to fit, and relaxed and run in the same way as the search's. It ends 0.23 J/m² lower, so the work of separation, the film's bare levels and the contact potential are that film's.", "check_against_measurements": {"summary": "The works were compared with published values for 30 pairs. The 6 pairs of solid elements, whose values rest on estimated surface energies, were 0.27 J/m² off (root mean square), but the 24 of a metal on a carbide, nitride or boride, mostly measured as liquid drops and then raised by 28% (the median by which the solid metals' calculated surface energies exceed their liquids' measured surface tensions), were 1.3 J/m² too high on average, and their differences hardly beat predicting none (1.15 against 1.26 J/m²). The work functions of 41 faces, nearly all of elements, were 0.31 eV off, and 0.11 eV too low on average. Works between other compounds, and the distance, are unchecked. About a fifth of the library was added after this comparison: most of its magnets, ordered alloys and semimetals, every crystal of over 24 atoms, and those with Pr, Nd or a noble gas.", "properties": {"work of separation": {"bar": "missed, with an error in a change of 1.18 J/m², against a bar of 0.45 and 1.44 for predicting no change", "least_change_taken_as_resolved": "1.45 J/m²"}, "contact potential": {"bar": "missed, with an error in a change of 0.41 eV, against a bar of 0.30 and 0.82 for predicting no change", "least_change_taken_as_resolved": "0.45 eV"}}}, "warnings": ["Nothing tests how far the two crystals would react in time, or whether this interface could be grown. Other faces, endings or oxygen contents can give very different values."], "caution": "Some of these results are doubtful; see the notes after them.", "substrate": {"formula": "TiN", "space_group": "Fm-3m", "lattice_lengths_A": [4.233, 4.233, 4.233], "face": "(100)", "cells_in_the_ending": 1, "outer_planes_before_relaxing": "TiN, TiN at 2.1 Å", "on_the_relaxed_bare_face": "each element's outermost atom lies at a depth of 0.0 Å for N and 0.2 Å for Ti", "bare_work_function_eV": 2.81}, "film": {"formula": "TaN", "space_group": "P-62m", "lattice_lengths_A": [5.193, 5.193, 2.905], "face": "(11-20)", "cells_in_the_ending": 1, "outer_planes_before_relaxing": "N₂, N at 0.5 Å, Ta₃ at 1.0 Å, N₂ at 2.6 Å", "on_the_relaxed_bare_face": "each element's outermost atom lies at a depth of 0.0 Å for N and 0.6 Å for Ta", "note": "The lattice lengths are the unstrained crystal's, and the bare levels the strained film's.", "bare_work_function_eV": 5.16}, "fit": "1 cell of TaN(11-20) on 3 of TiN(100), with [0001] along [011], in 26.9 Å² and 66 atoms; the film is strained by +3.0% and −0.2% in the plane and −0.6% along its normal", "values": {"work_of_separation_J_per_m2": null, "shortest_distance_across_A": 2.04, "contact_potential_eV": 2.34}, "standard_errors": {}, "definitions": {"work_of_separation_J_per_m2": "The energy to part the interface into two relaxed slabs, with the film still strained.", "shortest_distance_across_A": "The shortest distance between an atom of the substrate and one of the film.", "contact_potential_eV": "The film's work function less the substrate's, on the bare faces that join."}, "search": ["TiN ends, before relaxing and in one cell of its face, in TiN, TiN at 2.1 Å", "TaN ends, before relaxing and in one cell of its face, in N₂, N at 0.5 Å, Ta₃ at 1.0 Å, N₂ at 2.6 Å"], "other_endings": [], "bonding": "shortest distance across 2.04 Å (N–Ti, the film's atom first); contacts within 1.17 times their covalent radii and 0.7 Å of both atoms' shortest: N–Ti 11.2 per nm² at 2.04–2.18 Å", "structure": {"cell_A": [[2.993, 0.0, 0.0], [0.0, 8.979, 0.0], [0.0, 0.0, 38.4]], "symbols": "Ti N Ti N Ti N Ti N Ti N Ti N Ti N Ti N Ti N Ti N Ti N Ti N Ti N Ti N Ti N Ti N Ti N Ti N Ta Ta Ta N N N Ta Ta Ta N N N Ta Ta Ta N N N Ta Ta Ta N N N Ta Ta Ta N N N", "substrate_atoms": 36, "positions_from_the_learned_potential_A": [[1.5, 1.49, 7.37], [0.0, 8.98, 7.19], [2.99, 8.98, 9.37], [1.5, 1.49, 9.35], [1.49, 1.5, 11.45], [2.99, 8.98, 11.48], [2.99, 0.0, 13.6], [1.5, 1.5, 13.56], [1.49, 1.5, 15.68], [2.99, 8.97, 15.7], [2.99, 8.98, 17.83], [1.5, 1.49, 17.78], [1.5, 4.49, 7.37], [0.0, 2.99, 7.19], [2.99, 2.99, 9.37], [1.5, 4.49, 9.35], [1.49, 4.49, 11.45], [2.99, 2.99, 11.48], [2.99, 3.0, 13.6], [1.5, 4.49, 13.57], [1.49, 4.49, 15.69], [0.0, 3.0, 15.7], [0.0, 2.99, 17.82], [1.5, 4.52, 17.78], [1.5, 7.48, 7.37], [0.0, 5.99, 7.19], [2.99, 5.98, 9.37], [1.5, 7.48, 9.35], [1.49, 7.48, 11.45], [2.99, 5.98, 11.48], [2.99, 5.99, 13.6], [1.5, 7.48, 13.57], [1.49, 7.48, 15.69], [2.99, 5.99, 15.72], [2.99, 5.99, 17.92], [1.49, 7.45, 17.78], [2.99, 1.52, 31.21], [1.49, 4.56, 30.79], [1.49, 7.48, 30.81], [2.99, 6.02, 31.0], [2.99, 3.12, 30.04], [2.99, 8.91, 30.04], [2.99, 6.0, 28.6], [1.49, 0.03, 28.45], [1.49, 3.0, 28.45], [2.99, 1.52, 27.89], [2.99, 7.72, 27.49], [2.99, 4.28, 27.49], [2.99, 1.51, 25.9], [1.49, 4.5, 25.89], [1.49, 7.5, 25.89], [2.99, 6.0, 25.35], [2.99, 3.25, 24.88], [2.99, 8.75, 24.88], [2.99, 5.99, 23.29], [1.49, 8.98, 23.31], [1.49, 3.01, 23.31], [2.99, 1.51, 22.79], [2.99, 7.74, 22.29], [2.99, 4.25, 22.29], [0.0, 1.5, 20.8], [1.49, 4.46, 20.7], [1.49, 7.52, 20.7], [2.99, 5.99, 20.04], [2.99, 3.21, 19.85], [2.99, 8.76, 19.85]], "relaxed_positions_A": [[1.5, 1.49, 7.37], [0.0, 8.98, 7.19], [2.99, 8.98, 9.37], [1.5, 1.49, 9.35], [1.49, 1.5, 11.45], [2.99, 8.98, 11.48], [2.99, -0.0, 13.59], [1.49, 1.5, 13.55], [1.49, 1.5, 15.65], [2.99, 8.97, 15.69], [2.99, 8.99, 17.78], [1.49, 1.5, 17.78], [1.5, 4.49, 7.37], [0.0, 2.99, 7.19], [2.99, 2.99, 9.37], [1.5, 4.49, 9.35], [1.49, 4.49, 11.45], [2.99, 2.99, 11.48], [2.99, 3.0, 13.59], [1.49, 4.49, 13.56], [1.49, 4.5, 15.67], [-0.0, 3.0, 15.69], [-0.0, 2.98, 17.78], [1.49, 4.52, 17.79], [1.5, 7.48, 7.37], [0.0, 5.99, 7.19], [2.99, 5.98, 9.37], [1.5, 7.48, 9.35], [1.49, 7.48, 11.45], [2.99, 5.98, 11.48], [2.99, 5.99, 13.58], [1.49, 7.48, 13.56], [1.49, 7.47, 15.67], [2.99, 5.99, 15.71], [2.99, 5.99, 17.81], [1.49, 7.46, 17.79], [2.99, 1.5, 31.15], [1.5, 4.54, 30.73], [1.49, 7.46, 30.75], [2.99, 6.01, 30.94], [2.99, 3.1, 29.98], [2.99, 8.89, 29.98], [2.99, 5.99, 28.54], [1.5, 0.01, 28.39], [1.5, 2.99, 28.39], [2.99, 1.5, 27.83], [2.99, 7.71, 27.43], [2.99, 4.27, 27.43], [2.99, 1.5, 25.84], [1.49, 4.49, 25.83], [1.49, 7.48, 25.83], [2.99, 5.99, 25.29], [2.99, 3.24, 24.82], [2.99, 8.73, 24.82], [2.99, 5.99, 23.24], [1.49, 8.95, 23.26], [1.49, 3.02, 23.26], [2.99, 1.5, 22.76], [2.99, 7.73, 22.22], [2.99, 4.24, 22.22], [-0.0, 1.5, 20.77], [1.49, 4.46, 20.61], [1.49, 7.51, 20.61], [2.99, 5.99, 20.0], [2.99, 3.21, 19.8], [2.99, 8.76, 19.8]], "largest_force_eV_per_A": 0.027}, "notes_on_the_results": {"warnings": ["Alone, the slab of TaN has rearranged, moving an atom of Ta by 1.5 Å. Its bare levels are that slab's, and the work is measured against it.", "The joined cell is the search's own, and wasn't started again from the lower bare film, so it may not be the lowest. A lower one would have a higher work, and could have another line-up and dipole.", "The comparison with measurements had each search's own bare slabs and joined cell, so it doesn't test a work that is found this way."], "why_null": "Values of work_of_separation_J_per_m2 that aren't known to be sound are left out."}, "run_times": ["structure search with the learned potential PET-MAD and D3 (66 atoms): 156 s on 16 vCPUs (AMD EPYC).", "r²SCAN+rVV10 relaxation of a slab in our DFT code, 3 runs (30 to 66 atoms): 75 to 196 s each on 16 vCPUs (Intel Xeon).", "r²SCAN+rVV10 single point of a slab in our DFT code, 3 runs (30 to 66 atoms): 33 to 123 s each on 16 vCPUs (AMD EPYC, Intel Xeon).", "r²SCAN+rVV10 relaxation of the film that starts from the table's slab in our DFT code (30 atoms): 114 s on 16 vCPUs (Intel Xeon).", "r²SCAN+rVV10 single point of the film that starts from the table's slab in our DFT code (30 atoms): 34 s on 16 vCPUs (Intel Xeon)."]}